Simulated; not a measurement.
{"formula": "Mg3Ag2Sn", "space_group": "P4/mmm", "property": "optical response and colour of a metal", "method": {"name": "r²SCAN", "program": "dft", "known_error": "In our tests on 21 metals, its reflectance near 633 nm missed the measured one by 4 percentage points in the median, but by 19 to 28 in copper, TiN and AuAl₂, and in an earlier test by 38 in VN."}, "notes": ["The spectrum is that of independent particles, without local fields or spin–orbit coupling. The free electrons' damping isn't calculated, but taken as 0.1 eV. The transitions between bands are smeared by 0.1 eV, and their lifetimes, which would smooth peaks and dips, are left out.", "A reflectance is a flat surface's at normal incidence, and the colour is that of its mirror reflection in daylight. They and ε are means over polarisations. The film is free-standing and has that mean ε, and the sunlight is AM1.5G. The sphere is far smaller than the wavelength, and a value for a range is a mean over photon energy.", "r²SCAN puts the filled d bands of Ag too high, so any transitions from them begin too low, in a true metal by some tenths of an eV.", "The lowest plasmon is taken as the first energy at which ε₁ rises through zero with an ε₂ under 2, or under 5 if that zero is sharp. The strongest peak of energy loss can lie far higher. Over 8 eV ε₁ often grazes zero, so the plasmon can be many eV wide, and another zero could have counted. Its energy hasn't been tested against measurement."], "structure": {"cell": {"a": 3.283, "c": 11.079}, "sites": [["Mg", "1a", 0, 0, 0], ["Mg", "2g", 0, 0, 0.3012], ["Ag", "2h", 0.5, 0.5, 0.1479], ["Sn", "1d", 0.5, 0.5, 0.5]], "relaxed_in": "r²SCAN", "starting_structure": "a calculated one from the Alexandria database"}, "values": {"unscreened_plasma_energy_of_free_electrons_eV": 7.66, "least_unscreened_plasma_energy_over_polarisations_eV": 6.44, "polarisation_of_plasmon_and_onset": "across c", "lowest_plasmon_eV": 10.2, "interband_onset_eV": null, "reflectance_percent": {"450 nm": 77, "550 nm": 84, "633 nm": 85, "650 nm": 84}, "permittivity_at_633_nm": {"ε1": -28, "ε2": 15}, "interband_ε2": {"0.5 eV": 75, "0.75 eV": 78, "1 eV": 44, "1.25 eV": 39, "1.5 eV": 23, "2 eV": 12, "3 eV": 5.3, "5 eV": 2.0}, "plasmonic_quality_−ε1/ε2_at_633_nm": 1.9, "colour_CIELAB": {"L*": 93, "a*": 0, "b*": 4, "C*": 4}, "sunlight_absorbed_by_an_opaque_piece_percent": 16, "daylight_through_a_10_nm_film_percent": 24, "width_of_hyperbolic_range_eV": 0.0, "absorption_of_a_small_sphere_in_water_um2_per_um3": {"400 to 700 nm": 11, "700 to 1350 nm": 1.7}, "mean_interband_ε2_from_800_to_2500_nm": 52}, "ground_state": {"method": "r²SCAN", "program": "dft", "energy_above_hull_meV_per_atom": 55, "magnetic_order": "none"}, "notes_on_the_results": {"notes": ["The free electrons' plasma energy is 7.66 eV (8.2 across c and 6.4 along c). The plasmon is given for light polarised across c, where the crystal conducts best. With the transitions between bands, the lowest plasmon lies at 10.20 eV, where that polarisation's ε₁ rises through zero and ε₂, with the free electrons' part, is 0.80.", "Up to 8 eV, the mean ε₂ of the transitions between bands has local peaks of 91 at 0.6 eV and 2.5 at 5.4 eV. For light polarised across c, the ε₂ of the transitions between bands is already over 1 at 0.3 eV, the lowest energy that is looked at, so no onset is given. A clear window, in which it stays under 1 just above the plasmon, is looked for only where the plasmon lies under 5 eV.", "The absorption of a small sphere of it in water has no strong, clear peak between 0.5 and 5 eV, but rises to 243 μm² per μm³ by 5 eV. The sphere's plasmon needs ε₁ near −3.5 and a small ε₂."]}, "run_times": {"this_property": ["r²SCAN single point with independent-particle optics (6 atoms, 484 k-points, 242-point k-mesh for the optics, 77 bands, k·p interpolation between the k-points): 56 s on 4 vCPUs (AMD EPYC)."]}}